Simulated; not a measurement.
{"series": "Pd adatoms on TiN(111), with different endings", "what_changes": "the surface's ending", "about": "These values are gathered from the members' own records, and the series may have further members that aren't given here. A pair of members is compared in the methods that have both. The methods disagree on it if two put it in opposite orders, each by more than any stated margin, and it's otherwise too close to tell if one is within that margin. Signs are counted likewise. A percentage is null where the mean size is within the margin. Agreement between methods doesn't show that they're right.", "quantities": [{"quantity": "adsorption energy, in eV", "methods_and_checks": ["Plane-wave PAW in the DFT code. Sites and paths were searched on a learned potential that was corrected to each member's first method, and were converged in every semilocal one, while any hybrid's values are single points. An adsorption energy is from the clean slab and the free atom, and is negative where the atom binds. Against 26 measured adsorption energies of metal atoms, nearly all on metals, r²SCAN+rVV10's median error is 26% (0.53 eV; always guessing the measured median gives 15%), and it binds too strongly in 21. That misses our mark of 10%."], "members": [{"member": "TiN(111), with a full layer of F in the places of the next N", "note": "Its own record lists a doubt, and the adatom is only metastable on the surface. A rearranged structure has an adsorption energy of -1.32 eV in r²SCAN+rVV10.", "r²SCAN+rVV10": -1.105, "rev-vdW-DF2": -0.736, "RPBE": 0.005}, {"member": "TiN(111), with a full layer of NH in the places of the next N", "note": "Its own record lists a doubt, and the adatom is only metastable on the surface. The search's lowest site opens no bond of the surface's caps. A separate start, with the atom inside one of the surface's bonds to H, ended with one N–H bond open, 0.23 eV lower in r²SCAN+rVV10. So any barriers are those of a metastable adatom, and the barrier to that reaction wasn't calculated. Any adsorption energy in this series is that of the opened structure.", "r²SCAN+rVV10": -1.725, "rev-vdW-DF2": -1.488, "RPBE": -0.793}, {"member": "TiN(111), with a full layer of O in the places of the next N", "r²SCAN+rVV10": -1.826, "rev-vdW-DF2": -1.587, "RPBE": -0.852}, {"member": "bare TiN(111), ending in Ti", "note": "Its own record lists a doubt.", "rev-vdW-DF2": -4.763, "r²SCAN+rVV10": -5.008, "RPBE": -3.991}], "agreement": {"margin": 0.02, "all methods": {"on_each_member's_sign": {"agree": 3, "disagree": 0, "too_close_to_tell": 1}, "on_each_pair's_order": {"agree": 6, "disagree": 0}}, "rev-vdW-DF2 against r²SCAN+rVV10": {"on_each_member's_sign": {"agree": 4, "disagree": 0}, "on_each_pair's_order": {"agree": 6, "disagree": 0}, "mean_difference": 0.273, "mean_absolute_difference_as_percent_of_the_mean_size": 11.3, "mean_absolute_difference_in_changes_between_members_as_percent_of_their_mean_size": 3.4}, "RPBE against r²SCAN+rVV10": {"on_each_member's_sign": {"agree": 3, "disagree": 0, "too_close_to_tell": 1}, "on_each_pair's_order": {"agree": 6, "disagree": 0}, "mean_difference": 1.01, "mean_absolute_difference_as_percent_of_the_mean_size": 41.7, "mean_absolute_difference_in_changes_between_members_as_percent_of_their_mean_size": 4.9}}}, {"quantity": "barrier for hopping, in the easiest direction, in eV", "methods_and_checks": ["Plane-wave PAW in the DFT code. Sites and paths were searched on a learned potential that was corrected to each member's first method, and were converged in every semilocal one, while any hybrid's values are single points. A barrier for hopping is the highest saddle on the lowest route that was found from the adatom's lowest site to a copy of it, less that site's energy. On flat faces, mostly of metals, r²SCAN+rVV10's barriers have a median error of 26% against 87 measurements, which misses our mark of 20%. Only 9 of them weren't on metals."], "members": [{"member": "TiN(111), with a full layer of NH in the places of the next N", "note": "Its own record lists a doubt, and the adatom is only metastable on the surface. The search's lowest site opens no bond of the surface's caps. A separate start, with the atom inside one of the surface's bonds to H, ended with one N–H bond open, 0.23 eV lower in r²SCAN+rVV10. So any barriers are those of a metastable adatom, and the barrier to that reaction wasn't calculated. Any adsorption energy in this series is that of the opened structure.", "r²SCAN+rVV10": 0.084, "rev-vdW-DF2": 0.073, "RPBE": 0.204}, {"member": "TiN(111), with a full layer of O in the places of the next N", "r²SCAN+rVV10": 0.125, "rev-vdW-DF2": 0.137, "RPBE": 0.106}, {"member": "bare TiN(111), ending in Ti", "note": "Its own record lists a doubt.", "rev-vdW-DF2": 0.152, "r²SCAN+rVV10": 0.135, "RPBE": 0.115}], "agreement": {"margin": 0.02, "all methods": {"on_each_member's_sign": {"agree": 3, "disagree": 0}, "on_each_pair's_order": {"agree": 0, "disagree": 2, "too_close_to_tell": 1}}, "rev-vdW-DF2 against r²SCAN+rVV10": {"on_each_member's_sign": {"agree": 3, "disagree": 0}, "on_each_pair's_order": {"agree": 2, "disagree": 0, "too_close_to_tell": 1}, "mean_difference": 0.006, "mean_absolute_difference_as_percent_of_the_mean_size": 11.6, "mean_absolute_difference_in_changes_between_members_as_percent_of_their_mean_size": 54.9}, "RPBE against r²SCAN+rVV10": {"on_each_member's_sign": {"agree": 3, "disagree": 0}, "on_each_pair's_order": {"agree": 0, "disagree": 2, "too_close_to_tell": 1}, "mean_difference": 0.027, "mean_absolute_difference_as_percent_of_the_mean_size": 46.2, "mean_absolute_difference_in_changes_between_members_as_percent_of_their_mean_size": 274.5}}}]}